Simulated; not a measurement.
{"formula": "SrCaSb", "space_group": "I4/mmm", "property": "infrared spectrum", "method": {"name": "r²SCAN+rVV10, from the harmonic vibrations at Γ and the Born charges, with the response to a field in r²SCAN", "program": "dft", "known_error": "In our tests of r²SCAN on 200 measured infrared and Raman lines of 41 crystals, half of the frequencies were within 1.6% and nine in ten within 7%, soft ones worst, but no intensity was compared with a measurement."}, "notes": ["By symmetry, the optical modes are 2A1g + 2Eg, seen in Raman spectra alone; 2A2u + 3Eu, seen in infrared spectra alone; and B2u, seen in neither.", "Only a few kinds of bond are examined in naming a mode's motion, so it may also stretch others.", "The lines are at their harmonic, transverse frequencies. Stability away from Γ wasn't calculated. Intensities are areas, averaged over directions and for a mole of the formula as it's written. A relative one has the largest as 100, and is null where symmetry forbids the line. Brackets give the direction of the field that is absorbed. Only the main shares of the kinetic energy are given.", "The values leave out spin–orbit coupling."], "caution": "The crystal's structure or ground state is in some doubt; see the notes after the results.", "structure": {"cell": {"a": 4.866, "c": 17.274}, "sites": [["Sr", "4e", 0, 0, 0.1744], ["Ca", "4c", 0, 0.5, 0], ["Sb", "4e", 0, 0, 0.3692]], "relaxed_in": "r²SCAN+rVV10", "starting_structure": "a calculated one from the Alexandria database"}, "values": {"infrared_active_lines": 5, "strongest_line_cm-1": 127, "its_intensity_km_per_mol": 231, "total_intensity_km_per_mol": 619, "highest_polar_longitudinal_frequency_cm-1": 221, "lines": [{"frequency_cm-1": 67, "symmetry": "Eg", "relative_intensity": null, "raman_active": true, "kinetic_energy": "Sb 65%, Sr 35%"}, {"frequency_cm-1": 92, "symmetry": "Eu (⊥ c)", "relative_intensity": 64, "raman_active": false, "kinetic_energy": "Sr 64%, Sb 27%", "motion": "stretches Sr–Sb"}, {"frequency_cm-1": 105, "symmetry": "Eg", "relative_intensity": null, "raman_active": true, "kinetic_energy": "Sr 65%, Sb 35%", "motion": "stretches Sr–Sb"}, {"frequency_cm-1": 110, "symmetry": "A1g", "relative_intensity": null, "raman_active": true, "kinetic_energy": "Sb 52%, Sr 48%"}, {"frequency_cm-1": 122, "symmetry": "A1g", "relative_intensity": null, "raman_active": true, "kinetic_energy": "Sr 52%, Sb 48%", "motion": "stretches Sr–Sb"}, {"frequency_cm-1": 124, "symmetry": "A2u (∥ c)", "relative_intensity": 73, "raman_active": false, "kinetic_energy": "Sr 50%, Sb 47%", "motion": "stretches Sr–Sb"}, {"frequency_cm-1": 125, "symmetry": "B2u", "relative_intensity": null, "raman_active": false, "kinetic_energy": "Ca 100%", "motion": "stretches Ca–Sb"}, {"frequency_cm-1": 127, "symmetry": "Eu (⊥ c)", "relative_intensity": 100, "raman_active": false, "kinetic_energy": "Ca 76%, Sb 24%", "motion": "stretches Ca–Sb"}, {"frequency_cm-1": 182, "symmetry": "A2u (∥ c)", "relative_intensity": 5, "raman_active": false, "kinetic_energy": "Ca 82%", "motion": "stretches Ca–Sb"}, {"frequency_cm-1": 218, "symmetry": "Eu (⊥ c)", "relative_intensity": 26, "raman_active": false, "kinetic_energy": "Ca 99%", "motion": "stretches Ca–Sb"}]}, "ground_state": {"method": "r²SCAN+rVV10", "program": "dft", "energy_above_hull_meV_per_atom": 0, "magnetic_order": "none"}, "notes_on_the_results": {"notes": ["The Born charges, as means over directions and each element's atoms, are 2.24 for Sr, 1.22 for Ca and −3.46 for Sb. A line's dipole needn't follow from the mean Born charges, since their principal values run from 0.27 to 2.37 for Ca.", "The remaining notes are on the crystal's structure and ground state.", "In r²SCAN+rVV10, a gap as narrow as this crystal's is often half the real one, or less."]}, "run_times": {"this_property": ["r²SCAN+rVV10 finite-difference Γ-point phonons with their ground state (6 atoms, 243 k-points): 36 s on 16 vCPUs (AMD EPYC).", "r²SCAN DFPT permittivity and Born charges with their ground state (6 atoms, 243 k-points, 576-point k-mesh for the density and further k-points of its own for the field's response): 36 s on 16 vCPUs (AMD EPYC).", "Together these used 19 vCPU-minutes."]}}